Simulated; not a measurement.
{"formula": "Ba2Au6AlGe", "space_group": "Immm", "property": "Mössbauer parameters", "of": {"nucleus": "197Au"}, "method": {"name": "r²SCAN", "program": "dft", "known_error": "Those of linear gold(I) were 11 to 38% too small, and those of square-planar gold(III) up to 1.9 mm/s off, most of all where the measured one is near zero."}, "notes": ["Spin–orbit coupling is left out, which can move the gradients at and beside Au. In our tests it moved some heavy elements' by next to nothing, and Bi's in Bi₂Se₃ by over half.", "Where the asymmetry is near 1, the signs and Vzz's axis say little.", "The line was fitted to shifts from −1.47 to +2.45 mm/s, so one outside that range may be further off."], "values": {"sites": {"Au1": {"isomer_shift_mm_per_s": null, "quadrupole_splitting_mm_per_s": -2.92, "Vzz_1e21_V_per_m2": -27.5, "asymmetry": 0.01, "Vzz_axis": "along c (along its bonds to Al and Ge)"}, "Au2": {"isomer_shift_mm_per_s": null, "quadrupole_splitting_mm_per_s": -3.1, "Vzz_1e21_V_per_m2": -26.2, "asymmetry": 0.85, "Vzz_axis": "towards a neighbouring Ge"}}}, "structure": {"cell": {"a": 7.005, "b": 7.011, "c": 10.248}, "sites": [["Ba", "4i", 0, 0, 0.212], ["Au", "4j", 0.5, 0, 0.2479], ["Au", "8n", 0.2993, 0.296, 0], ["Al", "2b", 0, 0.5, 0.5], ["Ge", "2d", 0.5, 0, 0.5]], "relaxed_in": "r²SCAN", "starting_structure": "a calculated one from the Alexandria database"}, "ground_state": {"method": "r²SCAN", "program": "dft", "energy_above_hull_meV_per_atom": 91, "magnetic_order": "none"}, "notes_on_the_results": {"notes": ["The parameters are for atoms at rest. Velocities are for the γ ray of 77.3 keV. The splitting has the sign of eQVzz, for the ground level's tabulated quadrupole moment Q of +547 mb (Stone, IAEA, INDC(NDS)-0833, 2021). A site's number counts its element's sites in the structure's order.", "At Au1 the isomer shift comes out as +6.15 mm/s.", "At Au2 the isomer shift comes out as +4.80 mm/s.", "By Löwdin's projections in the DFT code, Au1's d orbitals hold 9.72 electrons, and dxy + dx²−y² − (dxz + dyz)/2 − dz² is +0.09, with z along the axis of Vzz; Au2's d orbitals hold 9.69 electrons, and dxy + dx²−y² − (dxz + dyz)/2 − dz² is +0.10, with z along the axis of Vzz. These counts move charge from anions to cations, so they compare only between sites with like neighbours, and to about 0.03 electron. A positive imbalance makes Vzz more positive, but uneven p orbitals, which aren't counted, often outweigh it.", "The isomer shift is against a source in Pt, from the density at the nucleus by a straight line that is fitted to the measured shifts of 12 sites. It misses those by nearly a fifth of their range, so the shift isn't given as a value."]}, "run_times": {"this_property": ["r²SCAN single point with electric field gradients (10 atoms, 1,536 k-points): 2.2 min on 4 vCPUs (Intel Xeon).", "r²SCAN single point with electric field gradients on a coarser k-mesh as a check (10 atoms, 9×9×9 k-mesh): 61 s on 4 vCPUs (Intel Xeon).", "r²SCAN single point (10 atoms, 7×7×7 k-mesh): 71 s on 4 vCPUs (Intel Xeon).", "Together these used 18 vCPU-minutes."]}}